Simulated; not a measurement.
{"formula": "SrSnSeS", "space_group": "Pmm2", "property": "lattice thermal conductivity", "of": {"temperature_K": 300}, "method": {"name": "harmonic phonons by finite displacements in r²SCAN+rVV10", "program": "Our DFT code for the forces and phonopy 4.13 for the interpolation, with our own scripts for the force constants and sums", "known_error": "In our tests of r²SCAN, 11 of 136 crystals with a measured structure had an imaginary mode, and in 7 crystals whose lowest mode was at 20i to 73i cm⁻¹, VASP's lay within 9 cm⁻¹ of it."}, "notes": ["Wavevectors q are in the reciprocal axes of the conventional cell.", "The values leave out spin–orbit coupling.", "The remaining notes are on the crystal's structure and ground state.", "With spin–orbit coupling a gap in r²SCAN+rVV10 is usually too narrow, so it needn't be nearer the real one than the gap without."], "caution": "Some of these results are doubtful; see the notes after them.", "values": {"conductivity_W_per_m_K": null}, "structure": {"cell": {"a": 4.229, "b": 5.996, "c": 4.424}, "sites": [["Sr", "1a", 0, 0, 0], ["Sn", "1d", 0.5, 0.5, 0.464], ["Se", "1c", 0.5, 0, 0.4959], ["S", "1b", 0, 0.5, 0.0785]], "relaxed_in": "r²SCAN+rVV10", "starting_structure": "a calculated one from the Alexandria database"}, "ground_state": {"method": "r²SCAN+rVV10", "program": "our DFT code", "energy_above_hull_meV_per_atom": 61, "magnetic_order": "none"}, "notes_on_the_results": {"notes": ["No conductivity was calculated, since the Boltzmann equation needs every phonon to be real.", "There are imaginary modes at 5 of the 10 wavevectors that were calculated. The lowest calculated mode is 57i cm⁻¹ at q = (0, 0, 1/2). It has 80% of its kinetic energy on Se and 17% on Sn, and moves the atoms mostly along b. Se moves furthest. So the crystal would distort at 0 K, unless zero-point motion prevents it. Heat can make such a structure stable, which harmonic phonons can't show.", "The remaining notes are on the crystal's structure and ground state.", "In r²SCAN+rVV10, a gap as narrow as this crystal's is often half the real one, or less."]}, "run_times": {"this_property": ["Our DFT code, r²SCAN+rVV10 single point (4 atoms, 512 k-points): 18 s on 4 vCPUs (AMD EPYC).", "Our DFT code, r²SCAN+rVV10 single point, 48 runs: from 9 s (4 atoms, 512 k-points) to 42 s (16 atoms, 128 k-points) on 16 vCPUs, summing to 15 min.", "Our DFT code, r²SCAN DFPT permittivity and Born charges with their ground state (4 atoms, 350 k-points, further k-points of its own for the field's response): 54 s on 16 vCPUs (AMD EPYC).", "phonopy, phonon spectrum and thermal properties from given force constants (4 atoms): 2 s on 4 vCPUs (AMD EPYC).", "phonopy, phonon density of states from given force constants (4 atoms): 2 s on 4 vCPUs (AMD EPYC).", "Together these used 4.2 vCPU-hours."]}}